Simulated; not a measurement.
{"series": "TiF* → Ti* + F* on C54-TiSi₂(111)", "what_changes": "the layer that covers the face", "about": "These values are gathered from the members' own records, and the series may have further members that aren't given here. A pair of members is compared in the methods that have both. The methods disagree on it if two put it in opposite orders, each by more than any stated margin, and it's otherwise too close to tell if one is within that margin. Signs are counted likewise. A percentage is null where the mean size is within the margin. Agreement between methods doesn't show that they're right.", "quantities": [{"quantity": "the top above the reactants, in eV", "methods_and_checks": ["Plane-wave PAW DFT. rev-vdW-DF2 made the structures and vibrations, from starts that learned potentials proposed, and r²SCAN+rVV10, optB88-vdW and RPBE are single points on those structures. optB88-vdW is close kin to rev-vdW-DF2, so their agreement shows little. RPBE has no dispersion, so it binds large fragments too weakly, to the slab and to each other. A star marks what is adsorbed. Energies are electronic, with no zero-point energy unless they say so. PET-MAD ran with D3 dispersion. A covered cell keeps its whole layer, and no barrier to getting through that is counted. Against 15 barriers of small molecules on Ru, Rh, Ir and NiAl, derived from measurements (three are those of functionals that match molecular beams, one of them RPBE), the mean absolute error was 0.41 eV (46% of the mean size) in rev-vdW-DF2, 0.50 (55%) in r²SCAN+rVV10, 0.35 (39%) in optB88-vdW and 0.16 (18%) in RPBE. On average rev-vdW-DF2 put the 7 from the gas 0.56 eV (77%) too low, the 5 splittings on the surface 0.29 eV (31%) too low and the 3 recombinations 0.28 eV (22%) too high. In rev-vdW-DF2, 29 differences between them of over 0.2 eV (0.87 on average) were 58% off, and 86% had the right sign. So rev-vdW-DF2 missed our pass mark (0.2 eV and 25%, with differences under 50% off and 85% right in sign). RPBE met it. Trends between faces are barely tested. No measured case had a halogen, a precursor or a large ligand, or was on Mo or a silicide. That check is of clean faces. Among spectators only two values were checked, water's binding among O on Ru and CO's barrier to burning among O on Rh (with 0.44 of a layer, against the measured 0.5), and the mean absolute error was 0.18 eV (20% of the mean size) in rev-vdW-DF2, 0.33 (37%) in r²SCAN+rVV10, 0.18 (21%) in optB88-vdW and 0.27 (30%) in RPBE. These are too few for a pass."], "members": [{"member": "none", "rev-vdW-DF2": 1.03, "r²SCAN+rVV10": 0.99, "optB88-vdW": 1.03, "RPBE": 1.03}, {"member": "Si*, 12 in the cell, or 8.8 a nm²", "note": "In DFT a rough band between a minimum of the reactants and one of the products showed no saddle above both, so the top is the highest minimum on it. Its own record lists doubts.", "rev-vdW-DF2": 0.9, "r²SCAN+rVV10": 0.85, "optB88-vdW": 0.92, "RPBE": 0.99}], "agreement": {"margin": 0.05, "all methods but RPBE": {"on_each_member's_sign": {"agree": 2, "disagree": 0}, "on_each_pair's_order": {"agree": 1, "disagree": 0}}, "all methods": {"on_each_member's_sign": {"agree": 2, "disagree": 0}, "on_each_pair's_order": {"agree": 0, "disagree": 0, "too_close_to_tell": 1}}, "r²SCAN+rVV10 against rev-vdW-DF2": {"on_each_member's_sign": {"agree": 2, "disagree": 0}, "on_each_pair's_order": {"agree": 1, "disagree": 0}, "mean_difference": -0.045, "mean_absolute_difference_as_percent_of_the_mean_size": 4.7, "mean_absolute_difference_in_changes_between_members_as_percent_of_their_mean_size": 7.7}, "optB88-vdW against rev-vdW-DF2": {"on_each_member's_sign": {"agree": 2, "disagree": 0}, "on_each_pair's_order": {"agree": 1, "disagree": 0}, "mean_difference": 0.01, "mean_absolute_difference_as_percent_of_the_mean_size": 1.0, "mean_absolute_difference_in_changes_between_members_as_percent_of_their_mean_size": 15.4}, "RPBE against rev-vdW-DF2": {"on_each_member's_sign": {"agree": 2, "disagree": 0}, "on_each_pair's_order": {"agree": 0, "disagree": 0, "too_close_to_tell": 1}, "mean_difference": 0.045, "mean_absolute_difference_as_percent_of_the_mean_size": 4.7, "mean_absolute_difference_in_changes_between_members_as_percent_of_their_mean_size": 69.2}}}]}